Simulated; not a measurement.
{"formula": "KCu2TaS4", "space_group": "Ama2", "property": "spin–orbit splittings at the band edges", "method": {"name": "r²SCAN with spin–orbit coupling", "program": "dft", "known_error": "In our tests on 11 semiconductors with no atom heavier than tellurium, r²SCAN's split-off energies were typically 5% under the measured ones (in Carrier and Wei, arXiv:cond-mat/0403409), while its gaps are usually too narrow, and its spin splittings have had only one test against measurement (Sakano et al., arXiv:1205.3005)."}, "notes": ["The bands, and so the gap, were made self-consistent with spin–orbit coupling, with no atom moved.", "Coordinates of k are in the reciprocal axes of the conventional cell.", "The remaining notes are on the crystal's structure and ground state.", "r²SCAN puts Cu's and Ag's filled d levels too high, so such a compound's gap is typically 0.6 to 1.1 eV too narrow, and can close."], "structure": {"cell": {"a": 7.47, "b": 18.433, "c": 5.505}, "sites": [["K", "4b", 0.25, 0.1789, 0], ["Cu", "4a", 0, 0, 0.2692], ["Cu", "4b", 0.25, 0.3952, 0.2501], ["Ta", "4b", 0.25, 0.3892, 0.7498], ["S", "4b", 0.25, 0.2918, 0.4953], ["S", "4b", 0.25, 0.4938, 0.5146], ["S", "8c", 0.0015, 0.3941, 0.9948]], "relaxed_in": "r²SCAN", "starting_structure": "a calculated one from the Open Quantum Materials Database"}, "values": {"r²SCAN_gap_without_the_coupling_eV": 2.22, "r²SCAN_gap_with_the_coupling_eV": 2.2, "valence_top_at": "zone-boundary point k = (0, 1, 0)", "conduction_bottom_at": "near k = (0.04, 0.04, 0.46)", "valence_spin_splitting_meV": 0, "valence_spin_splitting_coefficient_α_eV_Å": "under 0.05", "conduction_spin_splitting_meV": 18, "conduction_spin_splitting_coefficient_α_eV_Å": 0.26}, "ground_state": {"method": "r²SCAN", "program": "dft", "energy_above_hull_meV_per_atom": 0, "magnetic_order": "none"}, "notes_on_the_results": {"notes": ["Without the coupling, neither edge is a threefold level that lies clear of the other bands, so no split-off energy is given.", "Spins at the valence edge: the band's two branches lie within 1 meV of each other. Near the zone-boundary point k = (0, 1, 0) they have no splitting that is linear in k, or one with a coefficient under 0.05 eV Å. The fit gives about 0.022, which is too small to be resolved here.", "Spins at the conduction edge: the band's two branches lie 18 meV apart. The edge lies 0.167 Å⁻¹ from the zone-boundary point k = (0, 0.5, 0.5), where time reversal makes them meet, and 8.6 meV lower than the band there. Near that point they part by 2αk, with a linear coefficient α of 0.26 eV Å along [1 0 0], 0.07 roughly along [0 0 1], and next to nothing at right angles to both. The edge's offset is partly in a direction with less splitting, and parts the levels only as 0.041 Å⁻¹ would at the largest α. The spins keep mostly to one axis, along [0 1 0]. Their component along it makes up 92% of their squared length, with each direction of k weighted by its splitting squared. Rashba's pattern makes up 55% of the spins' squared length, with the same weights."]}, "run_times": {"this_property": ["r²SCAN+SOC single point with band energies (16 atoms, 24 k-points, with a search for the band edges over many further k-points): 2.5 min on 16 vCPUs (Intel Xeon)."]}}